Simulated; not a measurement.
{"formula": "PrBi2O4Cl", "space_group": "P4/mmm", "property": "Seebeck coefficient against doping and temperature", "of": {"carriers": "electrons"}, "method": {"name": "Boltzmann equation at a constant relaxation time, on r²SCAN's bands with spin–orbit coupling", "program": "VASP 6.6.1 and BoltzTraP2 26.3.1", "known_error": "In our only tests with gaps over 1 eV in r²SCAN, on three oxides and TiCoSb, whose gaps reach 2.2 eV, it fell short of all 14 measured coefficients, typically by a third."}, "notes": ["The bands are VASP's, with its own PAW files, since our DFT code can't give spin–orbit coupling with the PAW files that we made to hold 4f in the core. So their gap without the coupling can differ from the ground state's.", "BoltzTraP2 interpolated the bands from 173 k-points that symmetry leaves distinct, and misses further points near the edges by about 1 meV.", "Each mass is that of one parabolic band with as many electrons and the same conductivity or Seebeck coefficient.", "The values without an axis are for grains of all orientations side by side.", "While one sign of carrier conducts, the coefficient depends on how the relaxation time changes with energy, and not on its length. The second set of values has scattering in proportion to the density of states, which in doped crystals missed measurements by more, nearly always falling short, and sometimes had the wrong sign.", "The highest power factor is sought among the dopings of 10¹⁷ to 10²¹ per cm³ that give the coefficient the carriers' own sign, and leave the Fermi level within 0.5 eV of the gap.", "Doping only moves the Fermi level in the static crystal's bands, which is crude at 10²¹ per cm³. Phonon drag and polarons are left out, and whether the crystal can be so doped or so heated isn't calculated.", "The remaining notes are on the crystal's structure and ground state.", "Pr is calculated as trivalent, with its 4f electrons held in the core, so their moment and levels are left out. Its PAW file is pslibrary's, regenerated with an added f projector that was set by agreement with VASP.", "Pr's filled 4f level can really lie above the anions' bands, and narrow the gap greatly.", "The gap in r²SCAN is typically 20 to 30% too narrow, by our tests.", "With spin–orbit coupling a gap in r²SCAN is usually too narrow, so it needn't be nearer the real one than the gap without.", "The ground state's values with spin–orbit coupling are our DFT code's without it, plus the changes that VASP finds in r²SCAN, since our DFT code can't add it with our PAW files that hold 4f electrons in the core."], "caution": "Some of these results are doubtful; see the notes after them.", "structure": {"cell": {"a": 3.94, "c": 9.119}, "sites": [["Pr", "1a", 0, 0, 0], ["Bi", "2h", 0.5, 0.5, 0.282], ["O", "4i", 0, 0.5, 0.1642], ["Cl", "1b", 0, 0, 0.5]], "relaxed_in": "r²SCAN", "starting_structure": "a measured one from the Crystallography Open Database"}, "values": {"net_doping_per_cm3": [1e+18, 1e+19, 1e+20, 1e+21], "seebeck_coefficient_microvolt_per_K": {"300 K": [-358, -172, -51, null], "600 K": [-450, -256, -97, null], "900 K": [-505, -310, -135, null]}, "seebeck_coefficient_with_scattering_by_density_of_states_microvolt_per_K": {"300 K": [-306, -130, -26, null], "600 K": [-396, -205, -55, null], "900 K": [-448, -253, -85, null]}, "seebeck_coefficient_by_axis_microvolt_per_K": {"a": {"300 K": [-358, -173, -52, null], "600 K": [-451, -258, -100, null], "900 K": [-508, -313, -140, null]}, "c": {"300 K": [-356, -170, -46, null], "600 K": [-443, -249, -84, null], "900 K": [-490, -294, -113, null]}}, "conductivity_over_relaxation_time_1e18_per_ohm_m_s": {"300 K": [0.083, 0.82, 7.3, null], "600 K": [0.079, 0.78, 7.1, null], "900 K": [0.074, 0.74, 6.8, null]}, "conductivity_over_relaxation_time_by_axis_1e18_per_ohm_m_s": {"a": {"300 K": [0.1, 0.99, 9.0, null], "600 K": [0.096, 0.95, 8.8, null], "900 K": [0.091, 0.91, 8.5, null]}, "c": {"300 K": [0.048, 0.47, 4.0, null], "600 K": [0.044, 0.44, 3.7, null], "900 K": [0.04, 0.39, 3.3, null]}}, "undoped_seebeck_coefficient_microvolt_per_K": {"900 K": -578}, "undoped_seebeck_coefficient_with_scattering_by_density_of_states_microvolt_per_K": {"900 K": -859}, "undoped_seebeck_coefficient_by_axis_microvolt_per_K": {"a": {"900 K": -576}, "c": {"900 K": -582}}, "undoped_conductivity_over_relaxation_time_1e18_per_ohm_m_s": {"900 K": 0.0006}, "undoped_conductivity_over_relaxation_time_by_axis_1e18_per_ohm_m_s": {"a": {"900 K": 0.00075}, "c": {"900 K": 0.00032}}, "undoped_carriers_of_each_sign_per_cm3": {"900 K": 6800000000000000.0}, "fermi_level_above_the_conduction_band_bottom_eV": {"300 K": [-0.04, 0.03, 0.21, null], "600 K": [-0.14, -0.01, 0.2, null], "900 K": [-0.26, -0.07, 0.17, null]}, "conductivity_mass_in_electron_masses": {"300 K": [0.34, 0.35, 0.39, null], "600 K": [0.36, 0.36, 0.4, null], "900 K": [0.38, 0.38, 0.41, null]}, "seebeck_mass_in_electron_masses": {"300 K": [0.35, 0.35, 0.37, null], "600 K": [0.36, 0.36, 0.38, null], "900 K": [0.36, 0.37, 0.38, null]}, "highest_power_factor_over_relaxation_time_1e10_W_per_m_K2_s": {"300 K": 2.5, "600 K": 7.0, "900 K": 12}, "doping_at_that_power_factor_per_cm3": {"300 K": 2e+19, "600 K": 5e+19, "900 K": 9e+19}, "seebeck_coefficient_at_that_power_factor_microvolt_per_K": {"300 K": -133, "600 K": -135, "900 K": -140}, "gap_of_these_bands_eV": 1.55}, "ground_state": {"method": "r²SCAN", "program": "our DFT code", "energy_above_hull_meV_per_atom": 0, "magnetic_order_without_4f_moments": "none"}, "notes_on_the_results": {"notes": ["The bands have a gap of 1.55 eV, against a gap of 1.69 eV without spin–orbit coupling. The 4f electrons of Pr are held in the core. That leaves out their moments, which would scatter the carriers, and their levels, which may lie in the gap and trap them.", "Within 0.3 eV of their bottom, the conduction bands have minima at Γ (one valley).", "The undoped values hang on the gap, and the coefficient above all on the assumption that electrons and holes have the same relaxation time. At 900 K they hold only for a perfect crystal, since a real one's defects can outnumber so few carriers. At 900 K the coefficient can be tens of μV/K off, since the sums count no state over 18 kT from the Fermi level. At 300 and 600 K the gap is too wide for the sums to give them.", "A null Seebeck coefficient at one doping is where the Fermi level would lie over 0.5 eV beyond the gap, which wasn't calculated.", "The remaining notes are on the crystal's structure and ground state.", "The ground state's band edges weren't searched for again with spin–orbit coupling, so its gap with that may be too wide."]}, "run_times": {"this_property": ["VASP, r²SCAN single point, 2 runs (8 atoms): 57 s (32 k-points, light settings) and 1.8 min (144 k-points) on 4 vCPUs (AMD EPYC).", "VASP, r²SCAN single point with band energies (8 atoms, 64 k-points, bands at 84 k-points): 3.8 min on 4 vCPUs (AMD EPYC).", "VASP, r²SCAN+SOC single point with band energies, 3 runs (8 atoms, 64 k-points): from 6.6 min (bands at 51 k-points) to 13 min (bands at 122 k-points) on 16 vCPUs (AMD EPYC), summing to 27 min.", "BoltzTraP2, band interpolation and Boltzmann transport (8 atoms, 6 bands, 173 irreducible k-points): 5 s on 4 vCPUs (AMD EPYC).", "BoltzTraP2, band interpolation and search for valleys (8 atoms, 6 bands, 173 irreducible k-points): 3 s on 4 vCPUs (AMD EPYC).", "Together these used 7.6 vCPU-hours."]}}